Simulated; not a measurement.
{"formula": "Y2InSn3", "space_group": "Cmmm", "property": "Bader charges", "method": {"name": "r²SCAN, with Bader's analysis of the density", "program": "our DFT code", "known_error": "In our tests on over 100 crystals, our DFT code's and VASP's mean charges of an element differed by 0.01 e in the median, and by about 0.3 e at most, in perchlorates, where our DFT code's match a calculation with all the electrons."}, "notes": ["Sites are numbered by element in the order of the structure's list, and are given only where an element's atoms differ by 0.05 e or more.", "A Bader charge is not an oxidation state: in a salt it's usually smaller, and in an alloy it also counts how the atoms share the space.", "Our own script averages the atoms' charges, and gives any maximum of the density on a bond between two like atoms of a non-metal or metalloid to those atoms.", "Electrons between the atoms, as in an electride, count as an atom's unless the density has a maximum there.", "The values leave out spin–orbit coupling."], "values": {"mean_charges_e": {"Y": 1.51, "In": -0.31, "Sn": -0.9}, "charges_of_unlike_sites_e": {"Sn1": -0.77, "Sn2": -0.97}, "mean_basin_volumes_Å3": {"Y": 17.3, "In": 26.3, "Sn": 31.5}}, "structure": {"cell": {"a": 4.358, "b": 15.506, "c": 4.595}, "sites": [["Y", "4i", 0, 0.3515, 0], ["In", "2c", 0.5, 0, 0.5], ["Sn", "2a", 0, 0, 0], ["Sn", "4j", 0, 0.1801, 0.5]], "relaxed_in": "r²SCAN", "starting_structure": "a calculated one from the Alexandria database"}, "ground_state": {"method": "r²SCAN", "program": "our DFT code", "energy_above_hull_meV_per_atom": 19, "magnetic_order": "none"}, "run_times": {"this_property": ["Our DFT code, r²SCAN single point with Bader charges (6 atoms, 576 k-points): 25 s on 4 vCPUs (AMD EPYC)."]}}